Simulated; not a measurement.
{"material": "amorphous Ti₀.₆Nd₀.₄O₁.₈ on InGaP₂", "family": "amorphous insulators on silicon, germanium and other cubic channels", "design": {"channel": "InGaP2", "host": "Ti", "guest": "Nd", "share": 0.4, "nitrogen": 0}, "what": "one cell of amorphous Ti₀.₆Nd₀.₄O₁.₈", "formula": "Nd14Ti21O63", "method": "Quenched from the melt with the learned potential PET-MAD, which also gave the vibrations, and relaxed with its cell in r²SCAN (our DFT code). The gap with vibrations is from one snapshot, so its difference from the gap at rest is noisy. A gap is at Γ. It passes over one filled level for every 20 anions, and up to as many empty ones that are spread over fewer than ten atoms. The optical permittivity is from r²SCAN in VASP.", "check_against_measurements": {"summary": "This method failed its check, against internal photoemission from one group on 12 channels and photoemission from seven groups on silicon. Between channels, a change in the insulator's conduction edge over the channel's valence edge was 0.68 eV off (root mean square), where 0.5 was allowed and predicting no change gives 0.70. A change of insulator was 0.69 eV off for electrons, against 0.64, and 0.87 for holes, against 0.92. Without silica, both were about twice as far off as predicting no change. Against internal photoemission, the conduction edges of insulators other than silica lay 0.5 eV too low on silicon, on average, and 0.5 eV too high on germanium. Barriers for holes were 0.7 eV too high on average, and Al₂O₃'s and HfO₂'s on silicon 0.9 to 2.3 eV too high. Nine of the alloy channels weren't compared, SiGe among them. The channel's gap, which the barrier for electrons subtracts, is unchecked, as are the density, the permittivity and the bonds.", "properties": {}}, "known_limit": "Where our DFT code holds a lanthanide's 4f shell in the core, it uses pslibrary's PAW files with an added f projector. That projector was set by agreement with VASP, so a repeat in VASP isn't wholly independent.", "caveats": ["The learned potential treated Nd as La. DFT has Nd with its 4f shell in the core, so the edges leave out any 4f levels.", "By our own rule, a cell is partly crystallised if its cations' strongest Bragg peak is over half a perfect crystal's. Glassy ones have 0.15 to 0.4 of it, and some lie between.", "The hybrid's gaps of these glasses can miss those of real films by about 2 eV either way. Silica's is 9.9 eV against a measured 8.9 (Afanas'ev and Stesmans, 2000)."], "quench_ps": 13.8, "partly_crystallised": false, "density_g_cm3": 4.967, "optical_permittivity_zz": 4.421, "gap_ev": {"r2scan": 3.575, "hse06": 4.782, "dielectric_dependent_pbe0": 5.321, "dielectric_dependent_pbe0_with_vibrations": 5.095}, "cations": {"Nd": {"anions_around": 7.5, "median_bond_angstrom": 2.464}, "Ti": {"anions_around": 5.286, "median_bond_angstrom": 1.902}}, "largest_force_left_ev_angstrom": 0.029, "structure_from_learned_potential": {"lattice_angstrom": [[11.179, 0.0, 0.0], [0.0, 11.179, 0.0], [0.0, 0.0, 11.179]], "sites_fractional": [["O", 0.9342, 0.6156, 0.8844], ["O", 0.6062, 0.4662, 0.6062], ["O", 0.9145, 0.2461, 0.844], ["O", 0.3883, 0.7575, 0.7736], ["Nd", 0.8719, 0.237, 0.4476], ["Ti", 0.5573, 0.5073, 0.1502], ["O", 0.0371, 0.564, 0.3854], ["Nd", 0.2551, 0.7319, 0.6003], ["Ti", 0.1077, 0.2446, 0.6317], ["O", 0.9007, 0.6442, 0.136], ["O", 0.4866, 0.967, 0.1765], ["Nd", 0.5307, 0.4469, 0.809], ["O", 0.244, 0.1502, 0.5616], ["O", 0.6275, 0.6543, 0.1188], ["O", 0.7845, 0.0542, 0.3929], ["Nd", 0.7594, 0.6075, 0.6447], ["O", 0.3897, 0.7863, 0.0894], ["O", 0.2913, 0.2156, 0.0149], ["Nd", 0.6925, 0.9901, 0.6135], ["Ti", 0.7585, 0.2425, 0.7651], ["O", 0.643, 0.8904, 0.4154], ["O", 0.9836, 0.6464, 0.6265], ["Ti", 0.0201, 0.5723, 0.0419], ["O", 0.8758, 0.768, 0.3675], ["Ti", 0.4055, 0.1774, 0.6062], ["Ti", 0.8377, 0.0306, 0.1116], ["Ti", 0.2728, 0.1267, 0.885], ["O", 0.7952, 0.4264, 0.7766], ["Nd", 0.0612, 0.7668, 0.2568], ["O", 0.3225, 0.4524, 0.8306], ["O", 0.37, 0.9991, 0.9121], ["O", 0.1548, 0.1909, 0.7759], ["O", 0.2009, 0.3016, 0.2294], ["Nd", 0.8217, 0.5485, 0.3095], ["Ti", 0.5448, 0.8139, 0.122], ["Ti", 0.3774, 0.6088, 0.3259], ["Ti", 0.1814, 0.4995, 0.7706], ["O", 0.3907, 0.5625, 0.1677], ["Ti", 0.5424, 0.7901, 0.784], ["O", 0.5236, 0.4934, 0.3291], ["O", 0.2699, 0.4927, 0.367], ["Ti", 0.9955, 0.7299, 0.7671], ["Ti", 0.5694, 0.7428, 0.4528], ["Nd", 0.5664, 0.0719, 0.9244], ["Ti", 0.1989, 0.0308, 0.4467], ["O", 0.1667, 0.6568, 0.7997], ["O", 0.1573, 0.887, 0.4982], ["O", 0.4916, 0.7593, 0.2936], ["O", 0.6511, 0.2902, 0.3977], ["O", 0.1063, 0.7075, 0.046], ["O", 0.4238, 0.6637, 0.4902], ["O", 0.1431, 0.0335, 0.9505], ["O", 0.9336, 0.9523, 0.2236], ["O", 0.8593, 0.9432, 0.9814], ["O", 0.8684, 0.4608, 0.5137], ["Ti", 0.7962, 0.8981, 0.3234], ["Nd", 0.2821, 0.421, 0.0513], ["O", 0.701, 0.4169, 0.1694], ["O", 0.7149, 0.1544, 0.13], ["Ti", 0.3424, 0.8747, 0.2418], ["O", 0.1052, 0.5036, 0.1684], ["O", 0.5903, 0.8445, 0.9614], ["O", 0.9365, 0.1629, 0.0879], ["O", 0.605, 0.7741, 0.6214], ["O", 0.0899, 0.8641, 0.7712], ["O", 0.7389, 0.2085, 0.6109], ["O", 0.892, 0.4099, 0.0202], ["O", 0.0853, 0.0958, 0.3617], ["O", 0.6314, 0.6465, 0.8231], ["O", 0.5135, 0.0815, 0.5349], ["O", 0.9885, 0.1472, 0.6124], ["O", 0.5021, 0.4297, 0.0209], ["O", 0.7147, 0.8971, 0.1781], ["O", 0.2651, 0.74, 0.3173], ["O", 0.9055, 0.3408, 0.262], ["O", 0.2032, 0.9121, 0.1672], ["Nd", 0.1318, 0.1171, 0.1558], ["Ti", 0.936, 0.4038, 0.8561], ["O", 0.0993, 0.4569, 0.924], ["O", 0.4293, 0.319, 0.5325], ["O", 0.4032, 0.1835, 0.7673], ["O", 0.0819, 0.345, 0.4722], ["Nd", 0.7791, 0.7383, 0.9742], ["O", 0.7579, 0.0788, 0.802], ["Ti", 0.8229, 0.3037, 0.129], ["Nd", 0.5757, 0.0905, 0.3242], ["Ti", 0.0275, 0.5027, 0.5378], ["Nd", 0.243, 0.832, 0.9399], ["O", 0.5567, 0.9522, 0.7579], ["O", 0.3347, 0.0056, 0.3512], ["O", 0.195, 0.5323, 0.6051], ["O", 0.6219, 0.2655, 0.8494], ["Nd", 0.9766, 0.0385, 0.8225], ["O", 0.6852, 0.6363, 0.4415], ["O", 0.0452, 0.3975, 0.7037], ["Ti", 0.5568, 0.3995, 0.4664], ["Ti", 0.1379, 0.4189, 0.3171], ["O", 0.8501, 0.8048, 0.7624]]}, "structure_after_r2scan": {"lattice_angstrom": [[11.319, -0.118, 0.004], [-0.118, 10.793, -0.061], [0.004, -0.061, 11.038]], "sites_fractional": [["O", 0.9331, 0.6347, 0.8886], ["O", 0.5919, 0.4446, 0.6128], ["O", 0.9177, 0.2562, 0.8376], ["O", 0.3847, 0.7681, 0.7615], ["Nd", 0.8832, 0.2302, 0.4467], ["Ti", 0.5526, 0.4979, 0.1483], ["O", 0.0324, 0.5668, 0.3843], ["Nd", 0.2545, 0.7419, 0.5884], ["Ti", 0.1132, 0.2366, 0.6271], ["O", 0.901, 0.6517, 0.1403], ["O", 0.4986, 0.9755, 0.1997], ["Nd", 0.5166, 0.428, 0.8089], ["O", 0.2399, 0.1343, 0.5572], ["O", 0.6211, 0.6521, 0.1227], ["O", 0.7822, 0.0498, 0.3979], ["Nd", 0.752, 0.5965, 0.6449], ["O", 0.3744, 0.8177, 0.0985], ["O", 0.2977, 0.2253, 0.0155], ["Nd", 0.7156, 0.9721, 0.6264], ["Ti", 0.7616, 0.2424, 0.7645], ["O", 0.6463, 0.8775, 0.4186], ["O", 0.9719, 0.6446, 0.6282], ["Ti", 0.0257, 0.5995, 0.0442], ["O", 0.8671, 0.7604, 0.3738], ["Ti", 0.4066, 0.1633, 0.5914], ["Ti", 0.8423, 0.0159, 0.1026], ["Ti", 0.2801, 0.1382, 0.882], ["O", 0.7961, 0.4334, 0.7761], ["Nd", 0.0606, 0.7708, 0.276], ["O", 0.319, 0.4727, 0.834], ["O", 0.3834, 0.0148, 0.8903], ["O", 0.1551, 0.1964, 0.7807], ["O", 0.1863, 0.3109, 0.2105], ["Nd", 0.8242, 0.5396, 0.3105], ["Ti", 0.5378, 0.817, 0.1296], ["Ti", 0.3716, 0.6036, 0.322], ["Ti", 0.1812, 0.5145, 0.7678], ["O", 0.3877, 0.5724, 0.1595], ["Ti", 0.5409, 0.7804, 0.7847], ["O", 0.509, 0.4776, 0.317], ["O", 0.2669, 0.4826, 0.3687], ["Ti", 0.9811, 0.7474, 0.7619], ["Ti", 0.5685, 0.7271, 0.4568], ["Nd", 0.5832, 0.0677, 0.9356], ["Ti", 0.1881, 0.022, 0.4224], ["O", 0.1625, 0.6779, 0.792], ["O", 0.1302, 0.8791, 0.4776], ["O", 0.4871, 0.7551, 0.297], ["O", 0.6799, 0.3025, 0.3913], ["O", 0.1102, 0.7413, 0.0546], ["O", 0.4213, 0.6569, 0.4926], ["O", 0.1605, 0.0305, 0.9565], ["O", 0.9319, 0.9511, 0.2257], ["O", 0.8696, 0.9182, 0.9757], ["O", 0.8668, 0.4522, 0.5129], ["Ti", 0.791, 0.8922, 0.3224], ["Nd", 0.2739, 0.4327, 0.0478], ["O", 0.7036, 0.4167, 0.1614], ["O", 0.7239, 0.1467, 0.1077], ["Ti", 0.3503, 0.8818, 0.2654], ["O", 0.1109, 0.528, 0.1697], ["O", 0.5797, 0.835, 0.9679], ["O", 0.9427, 0.1496, 0.0614], ["O", 0.607, 0.7596, 0.6217], ["O", 0.078, 0.8829, 0.7639], ["O", 0.7488, 0.1972, 0.6103], ["O", 0.8952, 0.415, 0.0184], ["O", 0.0767, 0.1168, 0.3633], ["O", 0.6245, 0.6324, 0.8268], ["O", 0.5254, 0.0584, 0.5672], ["O", 0.99, 0.1405, 0.618], ["O", 0.4909, 0.415, 0.0225], ["O", 0.7165, 0.8851, 0.1687], ["O", 0.2644, 0.7367, 0.3292], ["O", 0.9072, 0.3338, 0.2557], ["O", 0.1998, 0.9481, 0.2425], ["Nd", 0.123, 0.123, 0.1504], ["Ti", 0.9386, 0.418, 0.8541], ["O", 0.0989, 0.4769, 0.9242], ["O", 0.4554, 0.2677, 0.4684], ["O", 0.3969, 0.2253, 0.7418], ["O", 0.0802, 0.3446, 0.4733], ["Nd", 0.7658, 0.7259, 0.9826], ["O", 0.7706, 0.0772, 0.8133], ["Ti", 0.8212, 0.3024, 0.12], ["Nd", 0.573, 0.0941, 0.364], ["Ti", 0.0215, 0.5024, 0.5413], ["Nd", 0.2496, 0.8385, 0.9243], ["O", 0.5812, 0.9413, 0.7703], ["O", 0.3615, 0.9937, 0.396], ["O", 0.1932, 0.5443, 0.5991], ["O", 0.6237, 0.258, 0.8502], ["Nd", 0.9832, 0.0557, 0.8414], ["O", 0.6708, 0.6009, 0.4398], ["O", 0.0493, 0.4037, 0.7032], ["Ti", 0.5694, 0.3963, 0.4554], ["Ti", 0.1305, 0.4245, 0.3136], ["O", 0.8327, 0.8066, 0.7388]]}, "run_times": ["r²SCAN and HSE06 on the channel's crystal in our DFT code (8 atoms): 85 s on 16 vCPUs (Intel Xeon).", "melt, quench and vibrations of the glass with PET-MAD, 6 runs (98 atoms): 1,600 to 2,170 s each on 4 vCPUs (AMD EPYC).", "r²SCAN relaxation of the glass in our DFT code, 6 runs (98 atoms): 562 to 1,121 s each on 16 vCPUs (Intel Xeon).", "levels of the glass in our DFT code, once with HSE06 and twice with dielectric-dependent PBE0, 6 runs (98 atoms): 408 to 662 s each on 16 vCPUs (Intel Xeon).", "melt and quench of the insulator on the channel with PET-MAD, 10 runs (226 atoms): 522 to 1,366 s each on 16 vCPUs (AMD EPYC, Intel Xeon).", "r²SCAN relaxation of the stack in our DFT code, 10 runs (226 atoms): 330 to 969 s each on 16 vCPUs (AMD EPYC, Intel Xeon)."]}